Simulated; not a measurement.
{"formula": "CsMnMo2O8", "space_group": "C2/m", "property": "effective masses", "method": {"name": "r²SCAN+U without spin–orbit coupling or phonons, as the bare bands' conductivity masses, averaged over each edge's carriers at 300 K", "program": "The DFT code and BoltzTraP2 26.3.1"}, "notes": ["A carrier's mass is the harmonic mean over directions.", "The distance to the next band is the least at one k-point, among the states within 0.1 eV of the edge.", "The masses are averaged over magnetic domains.", "The moments are held in their order, which a real crystal may have lost at 300 K. Another order, even of nearly the same energy, can halve or double a heavy mass.", "Values are capped at 50 mₑ. A heavier mass is only rough, and the interpolation's noise can make it far too light.", "These masses can depend strongly on the U, and with the same U two codes differed by a quarter in one of our tests. Real carriers in such a crystal may hop as small polarons, which are left out.", "The remaining notes are on the crystal's structure and ground state.", "In our tests on oxides, the gap in r²SCAN with a U missed measured ones by 0.5 eV on average, and was about as often too wide as too narrow.", "r²SCAN+U can choose the wrong magnetic order, or give one to a crystal that really has none."], "caution": "Some of these results are doubtful; see the notes after them.", "values": {"electron_mass_mₑ": 36, "electron_masses_by_direction_mₑ": {"along b": 19, "along a": 38, "normal to the ab plane": "over 50"}, "electron_density_of_states_mass_mₑ": 15, "effective_density_of_conduction_states_at_300_K_per_cm3": 1.4e+21, "distance_to_the_next_conduction_band_of_its_spin_eV": 1.43, "hole_mass_mₑ": 24, "hole_masses_by_direction_mₑ": {"at 7° from the normal to the bc plane": 12, "along b": 39, "at 7° from c": "over 50"}, "hole_density_of_states_mass_mₑ": 11, "effective_density_of_valence_states_at_300_K_per_cm3": 9.3e+20, "distance_to_the_next_valence_band_of_its_spin_eV": 0.97}, "structure": {"cell": {"a": 9.614, "b": 5.667, "c": 8.423, "beta": 91.5}, "sites": [["Cs", "2a", 0, 0, 0], ["Mn", "2c", 0, 0, 0.5], ["Mo", "4i", 0.3668, 0, 0.6887], ["O", "4i", 0.2198, 0, 0.5646], ["O", "4i", 0.3202, 0, 0.8853], ["O", "8j", 0.0297, 0.2387, 0.3423]], "relaxed_in": "r²SCAN+U (U = 1.7 eV on Mn and 2.7 eV on Mo)", "starting_structure": "a calculated one from the Open Quantum Materials Database"}, "ground_state": {"method": "r²SCAN+U", "program": "dft", "energy_above_hull_meV_per_atom": 4, "magnetic_order": "antiferromagnetic"}, "notes_on_the_results": {"notes": ["Electrons: 18.6 mₑ along b, 37.8 along a and 370 normal to the ab plane, with a harmonic mean of 36.1. Their density-of-states mass, with all bands and valleys, is 14.6 mₑ. At the edge's own wavevector, the next band of its spin lies 1.48 eV higher. Among the states within 0.1 eV of the edge, that vertical distance falls to about 1.43 eV.", "Holes: 11.6 mₑ at 7° from the normal to the bc plane, 39.4 along b and 90 at 7° from c, with a harmonic mean of 24.5. Their density-of-states mass, with all bands and valleys, is 11.1 mₑ. At the edge's own wavevector, the next band of its spin lies 1.01 eV lower. Among the states within 0.1 eV of the edge, that vertical distance falls to about 0.97 eV.", "The gap of these bands, 1.72 eV, is well under HSE06's, 3.15, but HSE06 can overstate the gaps of such compounds, so either may be the nearer.", "The magnetic cell is twice as large as the crystal's primitive cell. That folds the bands, so the next band can be the same one, brought from another wavevector."], "on_the_method": {"known_error": "We have no test on magnets or on bands as narrow as its electrons' and holes', whose masses depend strongly on the functional and the U, and whose real carriers often hop as small polarons."}}, "run_times": {"this_property": ["r²SCAN+U single point with band energies, 4 runs (24 atoms, 90 k-points, spin-polarised): from 23 s (bands at 81 k-points) to 2.9 min (bands at 320 k-points) on 16 vCPUs, summing to 6.6 min.", "BoltzTraP2, band interpolation and Boltzmann transport (24 atoms, 4 bands, 117 irreducible k-points): 2 s on 4 vCPUs (Intel Xeon).", "Together these used 1.8 vCPU-hours."]}}